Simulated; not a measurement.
{"formula": "CuUO4", "space_group": "P2_1/c", "property": "phonon spectrum", "method": {"name": "harmonic phonons by finite displacements in r²SCAN", "program": "The DFT code for the forces and phonopy 4.13 for the interpolation, with our own scripts for the force constants and sums", "known_error": "In our tests of r²SCAN on magnetic insulators, mostly with a U, the highest optical frequency at Γ, without any longitudinal shift, was typically 1% from the measured one and at worst 35% (17 crystals), and the entropy, which lacks the spins' part, up to 22% too low (4)."}, "notes": ["The force constants are from frozen waves at 8 distinct wavevectors, on a superlattice that is at least 9 Å across.", "Its magnetic state has less symmetry than its space group, as has any distortion that comes with it, which can split modes, and where it makes two kinds of one named point, the softer is listed.", "The LO–TO splitting is from Born charges and ε∞ found by perturbation theory with PBEsol+U, on the crystal as relaxed in PBEsol+U, with a U of 7 eV on Cu, so the longitudinal modes and the highest frequency are less sure than the rest.", "The optical frequencies at Γ are without the shift of the longitudinal modes.", "On a superlattice under 10 Å across the displacements may be off by 5% or more, since it has few of the long waves on which they rest.", "The sums over the modes are given whether or not the crystal survives to each temperature, and leave out anharmonicity, thermal expansion and the spins' part.", "An instability between the calculated wavevectors could be missed, as could a weak one to a uniform strain.", "The Debye temperature is that of a Debye spectrum with the same mean frequency, and can lie far from the usual one, which rests on the sound waves.", "The dispersion's lines are in the reciprocal axes of the conventional cell, and run from Γ up to the wave that doubles the primitive cell. A point with * is interpolated, which is least sure for the lowest branches, and can make a real mode imaginary. At ζ = 0 the longitudinal modes have their shift for that direction. On a superlattice under 10 Å across, a low mode with * can be off by half or more, as one was in our test of HfVGe. The moments make some equivalent directions unlike. Each line is only one of those, and its indices don't say which.", "Wavevectors q are in the reciprocal axes of the conventional cell.", "The vibrations are calculated without spin–orbit coupling, which can shift them with such heavy atoms.", "The remaining notes are on the crystal's structure and ground state.", "r²SCAN can choose the wrong magnetic order, or give one to a crystal that really has none."], "caution": "The crystal's structure or ground state is in some doubt; see the notes after the results.", "structure": {"cell": {"a": 5.454, "b": 4.976, "c": 6.232, "beta": 111.58}, "sites": [["Cu", "2a", 0, 0, 0], ["U", "2d", 0.5, 0, 0.5], ["O", "4e", 0.1871, 0.2067, 0.4242], ["O", "4e", 0.3302, 0.6813, 0.6603]], "relaxed_in": "r²SCAN", "starting_structure": "a calculated one from the Materials Project"}, "values": {"has_imaginary_modes": false, "highest_frequency_cm-1": 818, "optical_frequencies_at_gamma_cm-1": [80, 98, 102, 122, 130, 134, 178, 180, 180, 185, 224, 247, 250, 263, 268, 275, 280, 296, 327, 336, 343, 359, 419, 420, 435, 439, 490, 493, 535, 716, 720, 722, 744], "highest_longitudinal_frequency_at_gamma_cm-1": 818, "frequencies_at_zone_boundary_cm-1": {"q = (1/2, 0, 0)": [47, 71, 101, 101, 110, 128, 131, 139, 151, 160, 173, 200, 213, 214, 221, 225, 238, 274, 279, 310, 318, 322, 326, 336, 339, 407, 410, 462, 469, 475, 506, 509, 728, 731, 744, 801], "q = (0, 0, 1/2)": [58, 58, 71, 71, 106, 106, 128, 128, 144, 144, 190, 190, 213, 213, 243, 244, 261, 261, 277, 278, 333, 333, 341, 342, 377, 378, 438, 439, 490, 491, 568, 568, 719, 720, 735, 735], "q = (1/2, 1/2, 1/2)": [61, 61, 80, 80, 118, 119, 126, 126, 169, 169, 189, 189, 214, 214, 228, 228, 259, 259, 292, 293, 305, 307, 352, 352, 378, 378, 425, 425, 492, 492, 547, 548, 728, 729, 743, 744], "q = (0, 1/2, 1/2)": [69, 69, 88, 88, 103, 103, 141, 142, 158, 159, 183, 183, 209, 209, 248, 248, 249, 250, 272, 272, 328, 328, 336, 337, 405, 405, 449, 450, 470, 470, 511, 511, 735, 735, 753, 755], "q = (0, 1/2, 0)": [73, 73, 94, 94, 110, 110, 123, 123, 148, 149, 181, 181, 209, 210, 249, 250, 255, 256, 279, 279, 324, 324, 338, 338, 370, 371, 462, 463, 473, 473, 504, 504, 731, 731, 767, 768], "q = (1/2, 0, 1/2)": [78, 78, 109, 110, 120, 120, 133, 133, 140, 140, 202, 203, 209, 210, 230, 230, 260, 261, 302, 302, 315, 315, 327, 327, 375, 376, 448, 448, 467, 467, 504, 504, 736, 736, 771, 772], "q = (1/2, 1/2, 0)": [94, 94, 103, 103, 106, 106, 126, 126, 161, 161, 162, 163, 214, 214, 230, 230, 260, 260, 286, 287, 304, 306, 354, 354, 381, 382, 416, 417, 489, 490, 552, 552, 726, 727, 745, 745]}, "dispersion_cm-1": {"(ζ, 0, 0)": {"ζ = 0": [0, 0, 0, 80, 98, 102, 122, 130, 135, 180, 180, 182, 185, 226, 247, 251, 263, 271, 275, 288, 296, 327, 336, 344, 359, 419, 423, 435, 439, 490, 523, 535, 716, 722, 744, 814], "ζ = 1/4*": [32, 50, 79, 91, 101, 116, 120, 136, 143, 165, 171, 195, 202, 216, 234, 247, 251, 265, 282, 294, 314, 320, 331, 341, 352, 413, 417, 446, 448, 490, 517, 521, 722, 725, 745, 808], "ζ = 1/2": [47, 71, 101, 101, 110, 128, 131, 139, 151, 160, 173, 200, 213, 214, 221, 225, 238, 274, 279, 310, 318, 322, 326, 336, 339, 407, 410, 462, 469, 475, 506, 509, 728, 731, 744, 801]}, "(0, ζ, 0)": {"ζ = 0": [0, 0, 0, 80, 98, 102, 122, 131, 134, 178, 180, 185, 189, 224, 247, 251, 267, 268, 280, 282, 296, 327, 336, 343, 379, 420, 435, 439, 461, 493, 529, 535, 720, 722, 744, 792], "ζ = 1/4*": [41, 61, 68, 80, 101, 104, 120, 129, 150, 161, 172, 192, 202, 213, 244, 257, 259, 267, 275, 279, 313, 329, 334, 335, 367, 408, 448, 452, 462, 484, 518, 520, 726, 730, 748, 786], "ζ = 1/2": [73, 73, 94, 94, 110, 110, 123, 123, 148, 149, 181, 181, 209, 210, 249, 250, 255, 256, 279, 279, 324, 324, 338, 338, 370, 371, 462, 463, 473, 473, 504, 504, 731, 731, 767, 768]}, "(0, 0, ζ)": {"ζ = 0": [0, 0, 0, 80, 99, 102, 122, 130, 134, 180, 180, 185, 195, 226, 247, 251, 263, 268, 275, 290, 296, 327, 336, 349, 359, 419, 435, 439, 490, 491, 535, 597, 716, 722, 726, 744], "ζ = 1/4*": [29, 39, 63, 76, 91, 114, 118, 130, 133, 169, 182, 191, 203, 227, 230, 258, 259, 265, 276, 280, 320, 329, 335, 352, 354, 407, 436, 440, 490, 491, 545, 589, 717, 722, 728, 742], "ζ = 1/2": [58, 58, 71, 71, 106, 106, 128, 128, 144, 144, 190, 190, 213, 213, 243, 244, 261, 261, 277, 278, 333, 333, 341, 342, 377, 378, 438, 439, 490, 491, 568, 568, 719, 720, 735, 735]}}, "density_of_states": {"bin_width_cm-1": 50, "percent_of_modes": [1, 9, 13, 10, 11, 11, 11, 5, 6, 7, 4, 1, 0, 0, 8, 3, 0]}, "mean_frequency_cm-1": 317, "mean_frequency_by_element_cm-1": {"Cu": 203, "U": 156, "O": 385}, "debye_temperature_of_the_mean_frequency_K": 607, "widest_gap_cm-1": 116, "branch_groups": [{"branches": 32, "range_cm-1": [0, 597], "kinetic_energy_percent": {"O": 63, "Cu": 19, "U": 18}}, {"branches": 4, "range_cm-1": [713, 818], "kinetic_energy_percent": {"O": 95}}], "zero_point_energy_meV_per_atom": 58.9, "vibrational_free_energy_meV_per_atom": {"50 K": 59, "100 K": 57, "200 K": 45, "298 K": 26, "600 K": -71, "1000 K": -256}, "vibrational_entropy_J_per_K_mol_atoms": {"50 K": 1.8, "100 K": 6.3, "200 K": 15.3, "298 K": 22.7, "600 K": 38.0, "1000 K": 50.3}, "isochoric_heat_capacity_J_per_K_mol_atoms": {"50 K": 3.8, "100 K": 9.5, "200 K": 16.6, "298 K": 20.0, "600 K": 23.4, "1000 K": 24.4}, "isochoric_specific_heat_at_298_K_J_per_g_K": 0.329, "mean_on_site_force_constant_N_per_m": {"Cu": 200, "U": 605, "O": 175}, "rms_displacement_along_one_axis_at_298_K_Å": {"Cu": 0.084, "U": 0.063, "O": 0.098}, "rms_displacement_along_one_axis_at_0_K_Å": {"Cu": 0.042, "U": 0.026, "O": 0.061}, "rms_displacement_by_axis_at_298_K_Å": {"Cu": {"a": 0.07, "b": 0.081, "c": 0.101}, "U": {"a": 0.062, "b": 0.062, "c": 0.065}, "O": {"a": 0.09, "b": 0.097, "c": 0.108}}}, "ground_state": {"method": "r²SCAN", "program": "dft", "energy_above_hull_meV_per_atom": 9, "magnetic_order": "antiferromagnetic"}, "notes_on_the_results": {"notes": ["The zone's boundary is listed only where a wave doubles the cell. The softest mode there has 82% of its kinetic energy on U and 18% on O, and moves the atoms mostly along c.", "The forces are those of its calculated antiferromagnetic order at 0 K.", "The remaining notes are on the crystal's structure and ground state.", "Without a U, the gap in r²SCAN of a compound with moments on an open d shell can be several times too narrow."]}, "run_times": {"this_property": ["r²SCAN single point, 181 runs (spin-polarised): from 86 s (24 atoms, 96 k-points) to 7.9 min (48 atoms, 48 k-points) on 16 vCPUs (AMD EPYC), summing to 12 h.", "PBEsol+U single point, 3 runs (24 atoms, spin-polarised): from 18 s (36 k-points) to 93 s (150 k-points) on 16 vCPUs (AMD EPYC), summing to 2.4 min.", "PBEsol+U single point, 2 runs (24 atoms, 3×3×3 k-mesh, spin-polarised, light settings): 21 to 32 s each on 4 vCPUs (AMD EPYC).", "PBEsol+U search for the lowest filling of the orbitals, 2 runs (24 atoms, 12 k-points, spin-polarised, light settings): 22 to 26 s each on 4 vCPUs (AMD EPYC).", "PBEsol+U relaxation (24 atoms, 36 k-points, spin-polarised, 10 steps): 1.8 min on 16 vCPUs (AMD EPYC).", "PBEsol+U single point with band energies, 2 runs (24 atoms, 150 k-points, spin-polarised): 95 s (bands at 75 k-points) and 2.4 min (bands at 156 k-points) on 16 vCPUs (AMD EPYC).", "PBEsol+U DFPT permittivity and Born charges with their ground state (24 atoms, 80 k-points, 96-point k-mesh for the field's response in a reduced basis, spin-polarised): 10 min on 16 vCPUs (AMD EPYC).", "phonopy, phonon spectrum and thermal properties from given force constants (12 atoms): 4 s on 4 vCPUs (AMD EPYC).", "phonopy, phonon density of states from given force constants (12 atoms): 3 s on 4 vCPUs (AMD EPYC).", "phonopy, phonon dispersion from given force constants (12 atoms): 2 s on 4 vCPUs (AMD EPYC).", "Together these used 199 vCPU-hours."]}}